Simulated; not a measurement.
{"formula": "AgIn(BF4)2", "space_group": "P-3", "property": "electronic permittivity and Born charges", "method": {"name": "HSE06 perturbation theory, with the ions held, on the structure from r²SCAN", "program": "dft", "known_error": "In our tests of HSE06 on 19 crystals without moments, the electronic permittivity was typically 2% from the measured one, and at worst 35% too low."}, "notes": ["The indices and the reflectance, at normal incidence, hold well below the gap and above the vibrations, and the polarisability is by Clausius and Mossotti's relation. A single permittivity is a mean over directions, and the single index and the reflectance follow from the mean electronic permittivity. The principal indices are listed lowest first, and the birefringence is their spread.", "Tensors have x along a and y in the plane of a and b, and a Born tensor is that of the atom at its site's listed position, with a row for each direction of the field. An element's sites are numbered in the structure's order.", "The structure's stability wasn't tested in HSE06.", "The remaining notes are on the crystal's structure and ground state.", "r²SCAN puts Cu's and Ag's filled d levels too high, so such a compound's gap is typically 1 to 2 eV too narrow, and can close."], "values": {"electronic_permittivity": 2.17, "refractive_index": 1.47, "principal_refractive_indices": [1.47, 1.47, 1.477], "birefringence": 0.007, "reflectance_below_the_gap": 0.036, "electronic_polarisability_Å3_per_formula_unit": 12.0, "electronic_permittivity_tensor": [[2.16, 0, 0], [0, 2.16, 0], [0, 0, 2.18]], "born_charges_e": [{"site": "Ag", "mean": 1.4, "tensor": [[1.23, 0.06, 0], [-0.06, 1.23, 0], [0, 0, 1.72]]}, {"site": "In", "mean": 1.69, "tensor": [[1.81, 0.02, 0], [-0.02, 1.81, 0], [0, 0, 1.46]]}, {"site": "B", "mean": 2.36, "tensor": [[2.43, -0.23, 0], [0.23, 2.43, 0], [0, 0, 2.23]]}, {"site": "F1", "mean": -1.04, "tensor": [[-0.97, 0.02, 0], [-0.02, -0.97, 0], [0, 0, -1.19]]}, {"site": "F2", "mean": -0.95, "tensor": [[-0.65, -0.13, -0.1], [-0.24, -1.34, -0.25], [-0.1, -0.22, -0.88]]}]}, "structure": {"cell": {"a": 5.005, "c": 8.287}, "sites": [["Ag", "1a", 0, 0, 0], ["In", "1b", 0, 0, 0.5], ["B", "2d", "1/3", "2/3", 0.2515], ["F", "2d", "1/3", "2/3", 0.422], ["F", "6g", 0.0707, 0.3995, 0.1975]], "relaxed_in": "r²SCAN", "starting_structure": "a calculated one from the Alexandria database"}, "ground_state": {"method": "r²SCAN", "program": "dft", "energy_above_hull_meV_per_atom": 48, "magnetic_order": "none"}, "run_times": {"this_property": ["HSE06 single point (12 atoms, 18 k-points): 13 s on 16 vCPUs (Intel Xeon).", "HSE06 DFPT permittivity and Born charges with their ground state (12 atoms, 18 k-points, further k-points of its own for the field's response): 29 s on 16 vCPUs (AMD EPYC).", "Together these used 11 vCPU-minutes."]}}